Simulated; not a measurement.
{"formula": "Fe2MnGe", "space_group": "P4/mmm", "property": "relaxed structure and formation energy", "method": {"name": "r²SCAN", "program": "dft", "known_error": "On magnetic metals in our tests, it missed measured formation enthalpies by 0.08 eV per atom and volumes by 2% on average. Its competing phases and elements may have used any of our builds. Put on one zero, their energies agreed within 0.13 meV per atom in nine of ten, but about one magnetic run in fifty ended in another state."}, "notes": ["A learned potential took the relaxation's first steps, and DFT finished it. No distortion of lower symmetry was looked for, except any that an order of spins or orbitals brings, so the crystal may be unstable against one.", "The hull is built from a list of measured and predicted phases of these elements, in the same method. Most of those were relaxed by a learned potential and then loosely by DFT, which in a few left the potential's cell as it was.", "In our tests the cohesive energies of 22 transition metals missed by 0.4 eV per atom on average, and a compound carries its elements' errors in proportion.", "The states at the Fermi level are averaged over about 0.1 eV.", "r²SCAN puts the magnetic metals Cr, Fe and Co too low in energy beside many of their compounds, so one that has been made can seem unstable, most of all where that element is among its competing phases. In our tests, the formation energies of CoSb, Co₂P, Zr₂Co, HfCo₂, FeGe, FeSi and Cr₃Si lay about 0.1 to 0.2 eV per atom above measured ones, but those of Pt's alloys with Cr or Fe (CrPt₃, FePt, FePt₃ and Fe₃Pt) lay about as far below.", "r²SCAN can give a metal moments that are too large, or that the real one lacks, and can choose the wrong order."], "structure": {"cell": {"a": 3.604, "c": 3.781}, "sites": [["Fe", "2e", 0, 0.5, 0.5], ["Mn", "1a", 0, 0, 0], ["Ge", "1c", 0.5, 0.5, 0]], "relaxed_in": "r²SCAN", "before_relaxation": {"source": "a calculated one from the Alexandria database", "space_group": "P4/mmm", "cell": {"a": 3.634, "c": 3.694}, "sites": [["Fe", "2e", 0, 0.5, 0.5], ["Mn", "1a", 0, 0, 0], ["Ge", "1c", 0.5, 0.5, 0]]}}, "values": {"formation_energy_eV_per_atom": -0.088, "energy_above_hull_meV_per_atom": 34, "cohesive_energy_eV_per_atom": 4.2, "band_gap_eV": 0.0, "states_at_fermi_level_per_eV_per_atom": 0.4, "unenhanced_sommerfeld_coefficient_mJ_per_K2_per_mol_of_atoms": 0.94, "density_g_per_cm3": 8.09, "volume_Å3_per_atom": 12.28, "magnetic_order": "ferromagnetic", "kind_of_order_is_decided_in_this_method": true, "net_moment_μB_per_formula_unit": 7.41, "dimensions_of_bonding": 3, "is_polar": false, "nearest_neighbours_Å": {"Fe–Fe": 2.55, "Mn–Ge": 2.55}, "neighbours": {"Fe": "4 Fe at 2.55 Å, 4 Mn at 2.61 Å and 4 Ge at 2.61 Å [cuboctahedron]", "Mn": "4 Ge at 2.55 Å and 8 Fe at 2.61 Å [cuboctahedron]", "Ge": "4 Mn at 2.55 Å and 8 Fe at 2.61 Å [cuboctahedron]"}, "shortest_distances_of_other_pairs_Å": {"Mn–Mn": 3.6, "Ge–Ge": 3.6}, "lowest_mixture_of_other_formulas": [{"formula": "MnFeGe", "space_group": "Pnma", "share_of_atoms": 0.58, "formation_energy_eV_per_atom": -0.157, "structure_is_by_analogy": true}, {"formula": "Fe9Ge", "space_group": "C2/m", "share_of_atoms": 0.341, "formation_energy_eV_per_atom": -0.05, "structure_is_by_analogy": true}, {"formula": "Mn5Ge2", "space_group": "Ibam", "share_of_atoms": 0.08, "formation_energy_eV_per_atom": -0.169, "structure_is_from": "the Materials Project"}], "energy_above_that_mixture_meV_per_atom": 34}, "measured": ["Measured on Fe2MnGe (alloy, P63/mmc): saturation moment per atom 1.375 μB (saturation magnetization).", "Measured on Fe2MnGe (alloy, P63/mmc): saturation moment per atom 1.275 μB (10 K, SQUID magnetometry up to 5 T)."], "notes_on_the_results": {"notes": ["The formation energy is relative to ferromagnetic bcc Fe, antiferromagnetic δ-Mn (lower in r²SCAN than its usual form) and diamond Ge.", "Another structure of this formula, one from the Materials Project in space group Fm-3m, lies 99 meV per atom above the crystal."]}, "run_times": {"relaxation_and_ground_state": ["The learned potential PET-OMat, first guess at the structure, which DFT may not use (4 atoms): 8 s on 4 vCPUs (AMD EPYC).", "r²SCAN single point, 13 runs: from 5 s (4 atoms, 192 k-points, spin-polarised) to 29 s (8 atoms, 968 k-points, spin-polarised) on 4 vCPUs (AMD EPYC), summing to 2.3 min.", "r²SCAN relaxation, 2 runs (4 atoms, 700 k-points, spin-polarised): 17 s (7 steps) and 33 s (8 steps) on 4 vCPUs (AMD EPYC).", "r²SCAN relaxation, 3 runs (spin-polarised): from 7 s (8 atoms, 384 k-points, 6 steps) to 15 s (4 atoms, 4,056 k-points, 5 steps) on 16 vCPUs (AMD EPYC), summing to 29 s.", "r²SCAN single point with band energies (4 atoms, 4,056 k-points, bands at 370 k-points, spin-polarised): 11 s on 16 vCPUs (AMD EPYC).", "Together these used 24 vCPU-minutes."]}}